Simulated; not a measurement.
{"formula": "YMoMnSi2", "space_group": "I-4m2", "property": "magnetic moments under pressure", "method": {"name": "r²SCAN, from cells of slightly less and more volume with the shape and atoms relaxed, at 0 K", "program": "dft", "known_error": "In our tests of r²SCAN on three strongly magnetic metals, the net moment's fall with pressure was within 12% of the measured one in two of them, but three times too small in YFe₂, and in 29 crystals whose d ln m/d ln V was 1 or more, another meta-GGA found no magnetic order in half, and typically differed by a factor of two in the rest."}, "notes": ["The remaining notes are on the crystal's structure and ground state.", "r²SCAN can give a metal moments that are too large, or that the real one lacks, and can choose the wrong order."], "caution": "Some of these results are doubtful; see the notes after them.", "structure": {"cell": {"a": 3.953, "c": 10.967}, "sites": [["Y", "2a", 0, 0, 0], ["Mo", "2c", 0, 0.5, 0.25], ["Mn", "2d", 0, 0.5, 0.75], ["Si", "4e", 0, 0, 0.3895]], "relaxed_in": "r²SCAN", "starting_structure": "a calculated one from the Alexandria database"}, "values": {"log_moment_slope_with_log_volume": 1.09, "hydrostatic_bulk_modulus_GPa": 127}, "ground_state": {"method": "r²SCAN", "program": "dft", "energy_above_hull_meV_per_atom": 47, "magnetic_order": "ferromagnetic"}, "notes_on_the_results": {"notes": ["With 2% less and more volume (steps of 0.02 in ln V), and the shape and atoms relaxed, in the same magnetic order, the pressure changes by +2.65 and −2.43 GPa, which is a bulk modulus of 127 GPa. Each 1% of volume changes a by 0.36% and c by 0.28%.", "The integral of the spin density's size, which is 0.87 μB per atom, changes by −2.18% when squeezed and by +2.19% when stretched, so d ln m/d ln V is 1.09. The net moment changes by −0.031 and +0.024 μB per formula unit.", "Its elastic constants didn't settle whether the structure is mechanically stable, and these results are for it with its symmetry kept."]}, "run_times": {"this_property": ["r²SCAN relaxation in a fixed cell, 5 runs (5 atoms, 972 k-points, spin-polarised): from 8 s (2 steps) to 31 s (3 steps) on 16 vCPUs, summing to 89 s."]}}